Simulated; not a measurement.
{"material": "Pt₂Te₃ on ZnO(0001)", "family": "contacts to zinc oxide and gallium oxide", "design": {"semiconductor": "ZnO", "face": "(0001)", "contact": "Pt2Te3"}, "name": "Pt₂Te₃ on ZnO(0001)", "semiconductor": "ZnO", "semiconductor_face": "(0001)", "contact": "Pt2Te3", "contact_structure": "relaxed from COD 8104023", "contact_space_group": "R-3m", "spin": "none, so any magnetic order is left out", "terminating_element": null, "segregated_element": null, "method": "Periodic cells of alternating semiconductor and contact, each with two interfaces and its own orientation of the contact, which takes the strain. The learned potential PET-MAD chose each cell's endings and arrangement. Our DFT code then relaxed all but the semiconductor's middle in r²SCAN (PAW, 480 eV). A barrier joins r²SCAN's Fermi level to the bulk's HSE06 band edges through the electrostatic potential in that middle, with spin–orbit coupling in the valence edge. It is the named face's, and the interface energy is the mean of that face's and the opposite one's. The interface energy is against the bulk semiconductor and the strained contact, whose strain energy is the learned potential's, at the chemical potentials given, which are in the middle of any range that is left free, and against the pure element for any added atoms. That with no reservoir has each cell at the potentials that favour it least, of those that the two crystals allow. A relaxation has settled once its forces are under 0.12 eV/Å and the next step promises under 0.03 eV, or once they are under 0.35 eV/Å and two steps have gained under 0.03 eV.", "check_against_measurements": {"summary": "This method failed its comparison with measurements on such contacts. Against published electron barriers of 28 contacts on ZnO and β-Ga₂O₃, it was 0.57 eV off (root mean square), and 0.28 eV too low on average. The difference between two contacts was 0.75 eV off, which is worse than the 0.25 eV of predicting none, as it makes barriers vary with the metal far more than measured ones do. Compounds and interface energies are unchecked. That comparison came before the search was made to favour stoichiometric faces, and a rerun of most of its cases was still worse than predicting none. The calculated gaps of ZnO and β-Ga₂O₃ are only 2.50 and 4.19 eV, against a measured 3.35 (as quoted in Allen's thesis, University of Canterbury, 2008) and 4.88 (as quoted by Mock et al., Physical Review B 96, 245205, 2017), so hole barriers are probably too low. So these values are this method's, and aren't known to be a real contact's.", "properties": {}}, "notes": ["on this polar face the barrier is rough, as the potential's slope in the semiconductor's middle is followed in a straight line to the face", "every interface is clean and at 0 K; the search lets the outer 3 to 4 Å of each crystal mix, which for a reactive metal can take up most or all of the contact, as that may be only 11 Å thick", "the search is short and can miss the lowest arrangement, and the barriers have no image lowering or band bending", "the k-mesh is shifted to leave out the zone's centre, so states at a band's very edge aren't sampled; a negative barrier means that the Fermi level lies in the band, and its size is rough", "VASP supplied the band edges' small steps from the k-mesh to the true extrema, and the spin–orbit shift", "in choosing the cells, any more or less O than a stoichiometric face has was priced at whichever end of the semiconductor's range of chemical potentials favours it least", "the search could add or remove outer atoms, so the element that meets the contact needn't be the one that usually ends this face"], "caution": "Some of these results are doubtful; see the notes after them.", "electron_barrier_eV": -0.41, "hole_barrier_eV": 2.91, "hse06_band_gap_eV": 2.5, "interface_energy_J_per_m2": 1.13, "interface_energy_with_no_reservoir_J_per_m2": 1.4, "values_are": "means over the cells", "cells_without_a_result": 0, "barrier_standard_error_eV": 0.25, "barrier_standard_error_is": "from these cells' scatter", "chemical_potentials_against_the_elements_eV": {"Zn": -1.64, "O": -1.64, "Pt": -0.53, "Te": -0.35}, "cells": [{"contact_face": "(0001)", "contact_strains_percent": [-7.0, -7.0], "area_angstrom2": 36.3, "formula": "O36Pt6Te15Zn36", "electron_barrier_eV": -0.17, "hole_barrier_eV": 2.66, "interface_energy_J_per_m2": 1.02, "rough_electron_barrier_at_the_opposite_face_eV": 1.51, "k_mesh": [6, 6, 1], "largest_force_eV_per_angstrom": 0.111, "relaxation_settled": true, "thickest_mixed_layer_angstrom": 0.0, "contact_atoms": 21, "contact_atoms_over_3.6_angstrom_from_the_semiconductors": 15, "structure_from_the_learned_potential": {"lattice_angstrom": [[6.478, 0.0, 0.0], [-3.239, 5.61, 0.0], [-2.47, 2.322, 39.487]], "species": ["Te", "Te", "Te", "Pt", "Pt", "Pt", "Te", "Te", "Te", "O", "O", "O", "Zn", "O", "Zn", "Zn", "Zn", "O", "O", "O", "O", "Zn", "Zn", "Zn", "Zn", "O", "O", "O", "O", "Zn", "Zn", "Zn", "Zn", "O", "O", "O", "O", "Zn", "Zn", "Zn", "Zn", "O", "O", "O", "O", "Zn", "Zn", "Zn", "Zn", "O", "O", "O", "O", "Zn", "Zn", "Zn", "Zn", "O", "O", "O", "O", "Zn", "Zn", "Zn", "Zn", "O", "O", "O", "O", "Zn", "Zn", "Zn", "Zn", "O", "O", "O", "O", "Zn", "Zn", "Zn", "Zn", "Te", "Te", "Te", "Te", "Te", "Te", "Pt", "Pt", "Pt", "Te", "Te", "Te"], "cartesian_positions_angstrom": [[5.036, 0.018, -16.279], [1.615, 1.944, -16.163], [-1.629, 3.69, -16.156], [2.771, 0.01, -14.785], [-0.522, 1.854, -14.554], [2.706, 3.784, -14.555], [0.623, 0.008, -12.949], [3.739, 1.822, -13.11], [0.491, 3.817, -13.089], [1.624, 2.786, -10.657], [4.845, 2.819, -10.648], [-0.001, 5.622, -10.633], [3.236, 1.871, -10.089], [3.218, 5.615, -10.845], [-0.015, 1.916, -10.131], [-1.579, 4.658, -10.104], [1.582, 4.646, -10.132], [3.238, 1.873, -8.074], [-0.004, 1.858, -8.127], [-1.632, 4.684, -8.11], [1.632, 4.679, -8.126], [3.234, 5.612, -7.497], [3.243, -0.002, -7.527], [4.859, 2.806, -7.521], [1.613, 2.805, -7.526], [-0.001, 0.001, -5.512], [4.86, 2.807, -5.524], [0.001, 5.608, -5.527], [1.616, 2.807, -5.528], [1.616, 4.672, -4.915], [3.238, 1.87, -4.924], [-1.616, 4.674, -4.916], [-0.001, 1.873, -4.914], [1.619, 4.675, -2.929], [3.239, 1.87, -2.929], [-1.619, 4.675, -2.929], [0.0, 1.87, -2.929], [0.0, 0.0, -2.296], [4.858, 2.805, -2.296], [0.0, 5.61, -2.296], [1.619, 2.805, -2.296], [0.0, 0.0, -0.316], [4.858, 2.805, -0.316], [0.0, 5.61, -0.316], [1.619, 2.805, -0.316], [1.619, 4.675, 0.316], [3.239, 1.87, 0.316], [-1.619, 4.675, 0.316], [0.0, 1.87, 0.316], [1.619, 4.675, 2.296], [3.239, 1.87, 2.296], [-1.619, 4.675, 2.296], [0.0, 1.87, 2.296], [0.0, 0.0, 2.929], [4.858, 2.805, 2.929], [0.0, 5.61, 2.929], [1.619, 2.805, 2.929], [0.002, 0.003, 4.915], [4.848, 2.803, 4.915], [-0.002, 5.607, 4.91], [1.629, 2.804, 4.916], [1.616, 4.676, 5.519], [3.238, 1.857, 5.544], [-1.617, 4.673, 5.525], [-0.002, 1.878, 5.514], [1.617, 4.682, 7.506], [-0.002, 1.901, 7.5], [-1.615, 4.672, 7.515], [3.239, 1.83, 7.542], [0.001, 0.021, 8.069], [1.63, 2.813, 8.102], [4.844, 2.806, 8.12], [0.0, 5.569, 8.184], [0.003, 0.088, 10.032], [1.654, 2.833, 10.091], [4.811, 2.808, 10.122], [-0.0, 5.499, 10.214], [0.003, 1.939, 10.685], [3.219, 1.811, 10.715], [-1.712, 4.665, 10.803], [1.712, 4.674, 10.806], [3.227, 4.588, 13.138], [0.172, 2.044, 13.316], [2.934, 1.646, 13.348], [1.35, 4.21, 16.84], [1.36, 0.456, 16.86], [4.594, 2.347, 16.867], [2.431, 2.338, 18.426], [-0.798, 4.206, 18.44], [5.674, 0.465, 18.423], [3.511, 4.208, 19.997], [3.517, 0.476, 19.997], [0.274, 2.328, 20.009]]}, "structure_relaxed_in_r2scan": {"lattice_angstrom": [[6.478, 0.0, 0.0], [-3.239, 5.61, 0.0], [-2.455, 2.318, 39.563]], "species": ["Te", "Te", "Te", "Pt", "Pt", "Pt", "Te", "Te", "Te", "O", "O", "O", "Zn", "O", "Zn", "Zn", "Zn", "O", "O", "O", "O", "Zn", "Zn", "Zn", "Zn", "O", "O", "O", "O", "Zn", "Zn", "Zn", "Zn", "O", "O", "O", "O", "Zn", "Zn", "Zn", "Zn", "O", "O", "O", "O", "Zn", "Zn", "Zn", "Zn", "O", "O", "O", "O", "Zn", "Zn", "Zn", "Zn", "O", "O", "O", "O", "Zn", "Zn", "Zn", "Zn", "O", "O", "O", "O", "Zn", "Zn", "Zn", "Zn", "O", "O", "O", "O", "Zn", "Zn", "Zn", "Zn", "Te", "Te", "Te", "Te", "Te", "Te", "Pt", "Pt", "Pt", "Te", "Te", "Te"], "cartesian_positions_angstrom": [[5.055, -0.012, -16.226], [1.603, 1.92, -16.161], [-1.592, 3.685, -16.108], [2.799, 0.046, -14.759], [-0.507, 1.86, -14.528], [2.754, 3.76, -14.545], [0.65, 0.012, -12.973], [3.782, 1.851, -13.054], [0.539, 3.851, -13.112], [1.597, 2.788, -10.69], [4.809, 2.813, -10.675], [-0.016, 5.618, -10.651], [3.199, 1.869, -10.061], [3.211, 5.618, -10.845], [-0.04, 1.914, -10.137], [-1.599, 4.658, -10.101], [1.58, 4.651, -10.132], [3.228, 1.87, -8.079], [-0.013, 1.859, -8.144], [-1.637, 4.679, -8.121], [1.628, 4.676, -8.141], [3.23, 5.613, -7.498], [3.239, -0.009, -7.52], [4.853, 2.804, -7.512], [1.6, 2.806, -7.518], [-0.006, 0.002, -5.519], [4.855, 2.807, -5.526], [-0.004, 5.607, -5.53], [1.61, 2.807, -5.53], [1.613, 4.674, -4.911], [3.232, 1.87, -4.92], [-1.622, 4.676, -4.912], [-0.006, 1.873, -4.91], [1.619, 4.675, -2.929], [3.239, 1.87, -2.929], [-1.619, 4.675, -2.929], [0.0, 1.87, -2.929], [0.0, 0.0, -2.296], [4.858, 2.805, -2.296], [0.0, 5.61, -2.296], [1.619, 2.805, -2.296], [0.0, 0.0, -0.316], [4.858, 2.805, -0.316], [0.0, 5.61, -0.316], [1.619, 2.805, -0.316], [1.619, 4.675, 0.316], [3.239, 1.87, 0.316], [-1.619, 4.675, 0.316], [0.0, 1.87, 0.316], [1.619, 4.675, 2.296], [3.239, 1.87, 2.296], [-1.619, 4.675, 2.296], [0.0, 1.87, 2.296], [0.0, 0.0, 2.929], [4.858, 2.805, 2.929], [0.0, 5.61, 2.929], [1.619, 2.805, 2.929], [0.0, 0.005, 4.916], [4.845, 2.804, 4.914], [-0.004, 5.608, 4.909], [1.628, 2.804, 4.916], [1.615, 4.678, 5.513], [3.238, 1.857, 5.542], [-1.619, 4.674, 5.521], [-0.004, 1.882, 5.508], [1.616, 4.682, 7.497], [-0.006, 1.906, 7.491], [-1.617, 4.673, 7.508], [3.24, 1.827, 7.538], [0.001, 0.025, 8.063], [1.631, 2.814, 8.091], [4.843, 2.808, 8.122], [0.0, 5.566, 8.181], [-0.0, 0.092, 10.02], [1.656, 2.83, 10.072], [4.807, 2.814, 10.12], [-0.003, 5.496, 10.201], [0.004, 1.944, 10.672], [3.217, 1.809, 10.707], [-1.72, 4.676, 10.806], [1.712, 4.673, 10.793], [3.212, 4.61, 13.141], [0.195, 2.069, 13.312], [2.918, 1.602, 13.348], [1.346, 4.203, 16.93], [1.348, 0.442, 16.928], [4.591, 2.338, 16.924], [2.434, 2.333, 18.464], [-0.803, 4.203, 18.482], [5.675, 0.47, 18.47], [3.509, 4.209, 20.004], [3.522, 0.478, 20.006], [0.287, 2.345, 20.013]]}}, {"contact_face": "(0001)", "contact_strains_percent": [6.6, 6.6], "area_angstrom2": 63.6, "formula": "O63Pt17Te24Zn63", "electron_barrier_eV": -0.66, "hole_barrier_eV": 3.16, "interface_energy_J_per_m2": 1.24, "rough_electron_barrier_at_the_opposite_face_eV": 1.16, "k_mesh": [4, 4, 1], "largest_force_eV_per_angstrom": 0.063, "relaxation_settled": true, "thickest_mixed_layer_angstrom": 0.0, "contact_atoms": 41, "contact_atoms_over_3.6_angstrom_from_the_semiconductors": 33, "structure_from_the_learned_potential": {"lattice_angstrom": [[-1.619, 8.415, 0.0], [-6.478, -5.61, 0.0], [-0.071, 1.186, 40.2]], "species": ["Te", "Te", "Te", "Te", "Pt", "Pt", "Pt", "Pt", "Te", "Te", "Te", "Te", "O", "O", "O", "O", "O", "O", "O", "Zn", "Zn", "Zn", "Zn", "Zn", "Zn", "Zn", "O", "O", "O", "O", "O", "O", "O", "Zn", "Zn", "Zn", "Zn", "Zn", "Zn", "Zn", "O", "O", "O", "O", "O", "O", "O", "Zn", "Zn", "Zn", "Zn", "Zn", "Zn", "Zn", "O", "O", "O", "O", "O", "O", "O", "Zn", "Zn", "Zn", "Zn", "Zn", "Zn", "Zn", "O", "O", "O", "O", "O", "O", "O", "Zn", "Zn", "Zn", "Zn", "Zn", "Zn", "Zn", "O", "O", "O", "O", "O", "O", "O", "Zn", "Zn", "Zn", "Zn", "Zn", "Zn", "Zn", "O", "O", "O", "O", "O", "O", "O", "Zn", "Zn", "Zn", "Zn", "Zn", "Zn", "Zn", "O", "O", "O", "O", "O", "O", "O", "Zn", "Zn", "Zn", "Zn", "Zn", "Zn", "Zn", "O", "O", "O", "O", "O", "Zn", "O", "Zn", "Zn", "O", "Zn", "Zn", "Zn", "Zn", "Te", "Te", "Te", "Te", "Pt", "Pt", "Pt", "Pt", "Te", "Te", "Te", "Te", "Pt", "Te", "Te", "Te", "Te", "Pt", "Pt", "Pt", "Pt", "Pt", "Pt", "Pt", "Pt", "Te", "Te", "Te", "Te"], "cartesian_positions_angstrom": [[-1.535, 5.709, -15.432], [-0.949, 1.407, -15.44], [-3.988, -1.546, -15.432], [-4.856, 2.792, -15.333], [-5.614, 0.398, -14.203], [-1.618, -0.946, -14.144], [-4.933, -3.768, -14.204], [-2.401, 3.336, -14.205], [-6.473, -1.882, -13.008], [-3.274, 0.824, -12.878], [-7.355, 2.408, -12.876], [-3.94, 5.152, -12.875], [-3.258, 5.579, -10.854], [-6.44, -5.608, -10.858], [-3.258, 0.034, -10.856], [-4.859, 2.807, -10.661], [-1.617, 2.777, -10.612], [-6.506, 0.015, -10.61], [-4.836, -2.785, -10.609], [-1.619, -0.935, -10.231], [-1.588, 4.633, -10.131], [-4.914, -0.939, -10.13], [-6.457, -3.692, -10.131], [-6.388, 1.829, -10.053], [-4.94, 4.62, -10.056], [-3.248, 1.971, -10.056], [-1.619, -0.933, -8.261], [-1.638, 4.686, -8.122], [-4.84, 4.68, -8.082], [-6.49, 1.886, -8.081], [-3.245, 1.854, -8.083], [-6.477, -3.76, -8.122], [-4.84, -0.922, -8.121], [-4.866, -2.799, -7.528], [-6.478, -0.007, -7.527], [-1.612, 2.81, -7.528], [-4.858, 2.806, -7.479], [-3.224, -0.016, -7.513], [-0.024, -0.003, -7.512], [-3.232, 5.633, -7.514], [-4.86, -2.802, -5.533], [-6.478, -0.001, -5.532], [-3.23, -0.006, -5.534], [-4.858, 2.807, -5.502], [-0.011, -0.002, -5.533], [-1.618, 2.807, -5.533], [-3.237, 5.622, -5.534], [-6.477, -3.738, -4.915], [-1.619, 4.674, -4.915], [-4.86, -0.935, -4.915], [-6.484, 1.866, -4.913], [-1.62, -0.934, -4.898], [-3.232, 1.868, -4.913], [-4.86, 4.683, -4.914], [-6.478, -3.74, -2.929], [-1.619, 4.675, -2.929], [-4.858, -0.935, -2.929], [-6.478, 1.87, -2.929], [-1.619, -0.935, -2.929], [-3.239, 1.87, -2.929], [-4.858, 4.675, -2.929], [-4.858, -2.805, -2.296], [-6.478, 0.0, -2.296], [-3.239, 0.0, -2.296], [-4.858, 2.805, -2.296], [0.0, 0.0, -2.296], [-1.619, 2.805, -2.296], [-3.239, 5.61, -2.296], [-4.858, -2.805, -0.316], [-6.478, 0.0, -0.316], [-3.239, 0.0, -0.316], [-4.858, 2.805, -0.316], [0.0, 0.0, -0.316], [-1.619, 2.805, -0.316], [-3.239, 5.61, -0.316], [-6.478, -3.74, 0.316], [-1.619, 4.675, 0.316], [-4.858, -0.935, 0.316], [-6.478, 1.87, 0.316], [-1.619, -0.935, 0.316], [-3.239, 1.87, 0.316], [-4.858, 4.675, 0.316], [-6.478, -3.74, 2.296], [-1.619, 4.675, 2.296], [-4.858, -0.935, 2.296], [-6.478, 1.87, 2.296], [-1.619, -0.935, 2.296], [-3.239, 1.87, 2.296], [-4.858, 4.675, 2.296], [-4.858, -2.805, 2.929], [-6.478, 0.0, 2.929], [-3.239, 0.0, 2.929], [-4.858, 2.805, 2.929], [0.0, 0.0, 2.929], [-1.619, 2.805, 2.929], [-3.239, 5.61, 2.929], [-4.857, -2.803, 4.926], [-6.476, -0.003, 4.926], [-3.248, 0.003, 4.926], [-4.85, 2.81, 4.922], [-0.008, 0.002, 4.921], [-1.619, 2.8, 4.918], [-3.24, 5.603, 4.923], [-6.478, -3.738, 5.518], [-1.62, 4.665, 5.512], [-4.859, -0.939, 5.53], [-6.476, 1.875, 5.492], [-1.628, -0.941, 5.504], [-3.235, 1.872, 5.526], [-4.862, 4.675, 5.526], [-6.473, 1.894, 7.488], [-1.612, 4.654, 7.514], [-3.224, 1.877, 7.533], [-4.868, 4.677, 7.535], [-6.473, -3.737, 7.52], [-1.643, -0.956, 7.504], [-4.863, -0.942, 7.546], [-8.116, 2.794, 8.06], [-4.868, -2.816, 8.122], [-3.237, 0.007, 8.097], [-3.226, 5.59, 8.089], [-6.494, 0.03, 8.058], [-1.602, 2.798, 8.149], [-4.854, 2.8, 8.105], [-8.19, 2.76, 10.034], [-3.208, 5.54, 10.098], [-3.278, 0.018, 10.124], [-6.491, 0.091, 10.055], [-1.556, 2.775, 10.167], [-1.668, -0.978, 10.696], [-4.866, -2.8, 10.186], [-6.466, -3.827, 10.803], [-4.921, -0.902, 10.572], [-4.836, 2.819, 10.113], [-1.583, 4.663, 10.77], [-4.85, 4.672, 10.681], [-6.5, 1.925, 10.757], [-3.221, 1.886, 10.755], [-6.914, -0.856, 13.165], [-4.054, 6.655, 13.168], [-7.025, 3.23, 13.001], [-3.306, 2.098, 13.426], [-4.846, 4.193, 14.248], [-4.116, -0.212, 14.546], [-0.952, 2.589, 14.626], [-1.718, 6.79, 14.54], [-4.945, -2.598, 15.644], [-1.445, 0.319, 15.925], [-2.766, 4.562, 15.903], [-5.919, 1.104, 15.971], [-5.155, 3.41, 16.861], [-4.084, 6.324, 18.534], [-7.439, 3.461, 18.46], [-3.338, 2.076, 18.543], [-6.539, -0.706, 18.514], [-4.913, 4.012, 19.594], [-1.673, 6.745, 19.599], [-4.148, -0.249, 19.587], [-0.879, 2.585, 19.59], [-1.706, 0.198, 20.945], [-4.935, -2.568, 20.963], [-2.487, 4.446, 20.978], [-5.727, 1.635, 20.976], [-4.144, 6.313, 22.039], [-7.361, 3.48, 22.002], [-3.278, 2.099, 22.036], [-6.553, -0.7, 22.03]]}, "structure_relaxed_in_r2scan": {"lattice_angstrom": [[-1.619, 8.415, 0.0], [-6.478, -5.61, 0.0], [-0.09, 1.065, 40.184]], "species": ["Te", "Te", "Te", "Te", "Pt", "Pt", "Pt", "Pt", "Te", "Te", "Te", "Te", "O", "O", "O", "O", "O", "O", "O", "Zn", "Zn", "Zn", "Zn", "Zn", "Zn", "Zn", "O", "O", "O", "O", "O", "O", "O", "Zn", "Zn", "Zn", "Zn", "Zn", "Zn", "Zn", "O", "O", "O", "O", "O", "O", "O", "Zn", "Zn", "Zn", "Zn", "Zn", "Zn", "Zn", "O", "O", "O", "O", "O", "O", "O", "Zn", "Zn", "Zn", "Zn", "Zn", "Zn", "Zn", "O", "O", "O", "O", "O", "O", "O", "Zn", "Zn", "Zn", "Zn", "Zn", "Zn", "Zn", "O", "O", "O", "O", "O", "O", "O", "Zn", "Zn", "Zn", "Zn", "Zn", "Zn", "Zn", "O", "O", "O", "O", "O", "O", "O", "Zn", "Zn", "Zn", "Zn", "Zn", "Zn", "Zn", "O", "O", "O", "O", "O", "O", "O", "Zn", "Zn", "Zn", "Zn", "Zn", "Zn", "Zn", "O", "O", "O", "O", "O", "Zn", "O", "Zn", "Zn", "O", "Zn", "Zn", "Zn", "Zn", "Te", "Te", "Te", "Te", "Pt", "Pt", "Pt", "Pt", "Te", "Te", "Te", "Te", "Pt", "Te", "Te", "Te", "Te", "Pt", "Pt", "Pt", "Pt", "Pt", "Pt", "Pt", "Pt", "Te", "Te", "Te", "Te"], "cartesian_positions_angstrom": [[-1.502, 5.712, -15.43], [-1.062, 1.369, -15.503], [-3.941, -1.633, -15.477], [-4.853, 2.769, -15.296], [-5.577, 0.343, -14.211], [-1.613, -0.971, -14.122], [-4.954, -3.8, -14.19], [-2.388, 3.346, -14.187], [-6.46, -1.911, -13.066], [-3.272, 0.768, -12.873], [-7.398, 2.423, -12.854], [-3.891, 5.155, -12.845], [-3.256, 5.581, -10.871], [-6.445, -5.593, -10.858], [-3.256, 0.033, -10.859], [-4.857, 2.813, -10.668], [-1.62, 2.774, -10.607], [-6.509, 0.025, -10.589], [-4.828, -2.778, -10.608], [-1.618, -0.926, -10.227], [-1.579, 4.627, -10.133], [-4.917, -0.933, -10.132], [-6.454, -3.676, -10.132], [-6.38, 1.836, -10.04], [-4.954, 4.614, -10.034], [-3.251, 1.979, -10.046], [-1.619, -0.933, -8.263], [-1.64, 4.686, -8.123], [-4.84, 4.681, -8.071], [-6.49, 1.892, -8.072], [-3.247, 1.854, -8.076], [-6.476, -3.756, -8.122], [-4.84, -0.921, -8.121], [-4.867, -2.795, -7.525], [-6.48, -0.005, -7.533], [-1.613, 2.811, -7.529], [-4.857, 2.807, -7.468], [-3.224, -0.018, -7.512], [-0.026, 0.002, -7.512], [-3.228, 5.636, -7.51], [-4.86, -2.802, -5.529], [-6.478, -0.001, -5.534], [-3.23, -0.007, -5.531], [-4.858, 2.806, -5.491], [-0.012, -0.002, -5.531], [-1.618, 2.807, -5.532], [-3.236, 5.622, -5.53], [-6.477, -3.737, -4.919], [-1.618, 4.674, -4.919], [-4.86, -0.933, -4.919], [-6.486, 1.866, -4.918], [-1.619, -0.934, -4.899], [-3.23, 1.867, -4.916], [-4.858, 4.685, -4.916], [-6.478, -3.74, -2.929], [-1.619, 4.675, -2.929], [-4.858, -0.935, -2.929], [-6.478, 1.87, -2.929], [-1.619, -0.935, -2.929], [-3.239, 1.87, -2.929], [-4.858, 4.675, -2.929], [-4.858, -2.805, -2.296], [-6.478, 0.0, -2.296], [-3.239, 0.0, -2.296], [-4.858, 2.805, -2.296], [0.0, 0.0, -2.296], [-1.619, 2.805, -2.296], [-3.239, 5.61, -2.296], [-4.858, -2.805, -0.316], [-6.478, 0.0, -0.316], [-3.239, 0.0, -0.316], [-4.858, 2.805, -0.316], [0.0, 0.0, -0.316], [-1.619, 2.805, -0.316], [-3.239, 5.61, -0.316], [-6.478, -3.74, 0.316], [-1.619, 4.675, 0.316], [-4.858, -0.935, 0.316], [-6.478, 1.87, 0.316], [-1.619, -0.935, 0.316], [-3.239, 1.87, 0.316], [-4.858, 4.675, 0.316], [-6.478, -3.74, 2.296], [-1.619, 4.675, 2.296], [-4.858, -0.935, 2.296], [-6.478, 1.87, 2.296], [-1.619, -0.935, 2.296], [-3.239, 1.87, 2.296], [-4.858, 4.675, 2.296], [-4.858, -2.805, 2.929], [-6.478, 0.0, 2.929], [-3.239, 0.0, 2.929], [-4.858, 2.805, 2.929], [0.0, 0.0, 2.929], [-1.619, 2.805, 2.929], [-3.239, 5.61, 2.929], [-4.863, -2.802, 4.919], [-6.481, -0.003, 4.922], [-3.253, 0.002, 4.918], [-4.854, 2.81, 4.916], [-0.011, 0.003, 4.917], [-1.621, 2.799, 4.912], [-3.245, 5.604, 4.92], [-6.481, -3.736, 5.529], [-1.624, 4.664, 5.519], [-4.863, -0.938, 5.539], [-6.479, 1.876, 5.501], [-1.633, -0.937, 5.513], [-3.238, 1.872, 5.528], [-4.869, 4.676, 5.532], [-6.482, 1.894, 7.486], [-1.627, 4.651, 7.511], [-3.231, 1.876, 7.518], [-4.888, 4.678, 7.529], [-6.481, -3.734, 7.519], [-1.656, -0.945, 7.502], [-4.872, -0.94, 7.54], [-8.123, 2.798, 8.086], [-4.88, -2.808, 8.154], [-3.252, 0.015, 8.133], [-3.243, 5.596, 8.093], [-6.506, 0.028, 8.074], [-1.615, 2.791, 8.174], [-4.856, 2.799, 8.121], [-8.195, 2.759, 10.049], [-3.244, 5.556, 10.083], [-3.31, 0.032, 10.141], [-6.517, 0.086, 10.054], [-1.574, 2.759, 10.169], [-1.685, -0.962, 10.708], [-4.886, -2.785, 10.206], [-6.478, -3.83, 10.841], [-4.95, -0.886, 10.627], [-4.826, 2.821, 10.109], [-1.64, 4.659, 10.768], [-4.87, 4.674, 10.69], [-6.493, 1.916, 10.75], [-3.231, 1.89, 10.846], [-7.051, -0.848, 13.131], [-4.043, 6.714, 13.175], [-6.947, 3.226, 12.99], [-3.303, 2.126, 13.506], [-4.85, 4.239, 14.326], [-4.142, -0.2, 14.521], [-0.88, 2.557, 14.545], [-1.717, 6.803, 14.541], [-4.964, -2.524, 15.597], [-1.272, 0.372, 15.962], [-2.9, 4.739, 16.054], [-5.937, 1.047, 15.964], [-5.16, 3.316, 16.894], [-4.059, 6.258, 18.509], [-7.484, 3.414, 18.37], [-3.309, 1.994, 18.527], [-6.522, -0.758, 18.526], [-4.82, 3.97, 19.589], [-1.663, 6.737, 19.588], [-4.129, -0.251, 19.597], [-0.845, 2.538, 19.575], [-1.667, 0.213, 20.943], [-4.88, -2.583, 20.936], [-2.397, 4.455, 20.974], [-5.69, 1.683, 20.971], [-4.111, 6.358, 22.021], [-7.306, 3.505, 21.972], [-3.175, 2.154, 22.066], [-6.462, -0.666, 22.006]]}}], "notes_on_the_results": {"notes": ["at electron barriers under 0.37 eV the Fermi level is inside r²SCAN's own conduction band, whose electrons may hold the barrier up", "the search could add or remove atoms at the chemical potentials given, as if from a reservoir, and the interface energy includes what that gained; had the two crystals been their only source, with pure elements left over, the same cells would give 1.40 J/m², or less if those elements reacted in turn"]}, "run_times": ["structure search with the learned potential PET-MAD, 2 runs (93 to 167 atoms): 518 to 922 s each on 16 vCPUs (AMD EPYC).", "r²SCAN relaxation in our DFT code, 2 runs (93 to 167 atoms): 72 to 330 s each on 16 vCPUs (AMD EPYC, Intel Xeon).", "r²SCAN single point in our DFT code (93 atoms): 383 s on 16 vCPUs (AMD EPYC).", "r²SCAN single point in our DFT code (167 atoms): 269 s on 16 vCPUs (AMD EPYC)."]}